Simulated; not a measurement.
{"formula": "CuMnP2S6", "space_group": "C2", "property": "one free layer's structure and bands, and the energy to peel it off the crystal", "method": {"name": "r²SCAN+rVV10, with HSE06 for the gap that is marked so", "program": "dft", "known_error": "Layers with moments or a Hubbard U are all but untested against measurement, and in our tests of r²SCAN+rVV10 on others its exfoliation energies lay within the wide scatter of measurements for three crystals and 35% under the one measurement for a fourth, the gaps of 11 monolayers were on average a fifth narrower than tunnelling spectra give on a substrate (which itself narrows them), and the ionisation energies of three dichalcogenides were within 0.15 eV of the usual values on a substrate, so that with the narrow gaps their affinities came out 0.4 to 0.6 eV too large, while wide-gap BN's ionisation energy was 1.5 eV too small. Those tests were all without HSE06."}, "notes": ["The gap is called direct or indirect in the zone of the layer's magnetic cell.", "Here k is in the reciprocal vectors of the layer's cell.", "The layer's values leave out spin–orbit coupling.", "The free layer keeps the order of spins that it has within the crystal, and no other was tried.", "The shortest contact between the crystal's layers is S–S.", "The layer was relaxed with about 14 Å of vacuum between its images, keeping its symmetry, and wasn't tested for distortions or unstable vibrations. Its cell is converged to about 0.3% by its stress, with any steps made between relaxations in fixed cells.", "The space group and the ground state are the bulk crystal's, as are the sizes of the errors in the later notes, though their warnings about the method hold for the layer too.", "The remaining notes are on the crystal's structure and ground state.", "r²SCAN+rVV10 can choose the wrong magnetic order, or give one to a crystal that really has none."], "caution": "Some of these results are doubtful; see the notes after them.", "structure": {"free_layer": {"layer_group_in_its_standard_setting": "c211", "cell": {"a": 5.892, "b": 10.39, "gamma": 91.62}, "columns": ["element", "x", "y", "height_Å", "moment_within_its_sphere_μB"], "atoms": [["Cu", 0.4956, 0.4985, 0.0, 0.33], ["Cu", 0.9956, 0.9986, 0.0, -0.33], ["Mn", 0.0131, 0.6704, -0.002, 4.18], ["Mn", 0.5131, 0.1704, -0.002, -4.18], ["P", 0.498, 0.8402, -1.089, 0.01], ["P", 0.998, 0.3402, -1.089, -0.01], ["P", 0.0099, 0.328, 1.097, -0.01], ["P", 0.5099, 0.828, 1.097, 0.01], ["S", 0.3305, 0.68, -1.696, -0.01], ["S", 0.8305, 0.18, -1.696, 0.01], ["S", 0.3324, 0.3482, -1.585, 0.04], ["S", 0.8324, 0.8482, -1.585, -0.04], ["S", 0.3278, 0.0047, -1.494, -0.05], ["S", 0.8278, 0.5047, -1.494, 0.05], ["S", 0.172, 0.1605, 1.496, -0.05], ["S", 0.672, 0.6605, 1.496, 0.05], ["S", 0.1885, 0.4909, 1.596, 0.07], ["S", 0.6885, 0.9909, 1.596, -0.07], ["S", 0.1852, 0.8239, 1.696, -0.01], ["S", 0.6852, 0.3239, 1.696, 0.01]], "relaxed_in": "r²SCAN+rVV10"}, "bulk_crystal": {"cell": {"a": 6.034, "b": 10.13, "c": 6.846, "beta": 109.54}, "sites": [["Cu", "2a", 0, 0, 0], ["Mn", "2a", 0, 0.6558, 0], ["P", "4c", 0.0536, 0.3279, 0.1695], ["S", "4c", 0.245, 0.4925, 0.2601], ["S", "4c", 0.2449, 0.8306, 0.2328], ["S", "4c", 0.2386, 0.1573, 0.2466]], "relaxed_in": "r²SCAN+rVV10", "starting_structure": "a calculated one, made by putting other elements into a structure from the Materials Project or the Crystallography Open Database and relaxing it with the learned potential PET-OMat"}}, "values": {"exfoliation_energy_meV_per_Å2": 16.8, "exfoliation_energy_meV_per_atom": 51, "layer_band_gap_eV": 0.31, "layer_gap_is_direct": false, "layer_least_direct_gap_eV": 0.44, "layer_valence_top_at": "k = (0.5, 0)", "layer_conduction_bottom_at": "a point near k = (0.21, 0.22)", "layer_band_gap_hse06_eV": 1.15, "layer_ionisation_energy_eV": 5.97, "layer_electron_affinity_eV": 5.66, "layer_magnetic_order": "antiferromagnetic", "layer_thickness_between_outermost_nuclei_Å": 3.39, "layer_strain_when_freed_percent": {"least": -0.1, "greatest": 0.2}, "layer_spacing_in_the_crystal_Å": 6.45, "shortest_contact_between_layers_Å": 3.67}, "ground_state": {"method": "r²SCAN+rVV10", "program": "dft", "energy_above_hull_meV_per_atom": 25, "magnetic_order": "antiferromagnetic"}, "notes_on_the_results": {"notes": ["Where the edges lie is less sure than the gap, since other valleys may come close.", "In HSE06, by the DFT code, at the same positions and without spin–orbit coupling, the layer's gap is 1.15 eV. The crystal's gap in HSE06 is 1.04 eV.", "The cell given is the layer's magnetic one, with 2 times the area of its chemical cell.", "The remaining notes are on the crystal's structure and ground state.", "Calculated moments can open a gap as narrow as this crystal's in one that is really a metal, as r²SCAN's do in TaSe₂, though a real gap may also be wider."]}, "run_times": {"this_property": ["r²SCAN+rVV10 single point, 9 runs (20 atoms, spin-polarised): from 20 s (18 k-points, cell with vacuum) to 72 s (108 k-points) on 16 vCPUs, summing to 7.0 min.", "r²SCAN+rVV10 relaxation in a fixed cell, 5 runs (20 atoms, 18 k-points, spin-polarised, cell with vacuum): from 29 s (6 steps) to 44 s (7 steps) on 16 vCPUs (AMD EPYC), summing to 3.0 min.", "r²SCAN+rVV10 single point with band energies, 3 runs (20 atoms, 18 k-points, spin-polarised, cell with vacuum): from 99 s (bands at 60 k-points) to 2.6 min (bands at 104 k-points) on 16 vCPUs (AMD EPYC), summing to 6.3 min.", "HSE06 single point with band energies (20 atoms, 6 k-points, bands at 4 k-points, spin-polarised, cell with vacuum): 2.0 min on 32 vCPUs (AMD EPYC).", "HSE06 single point with band energies (20 atoms, 18 k-points, bands at 5 k-points, spin-polarised): 2.0 min on 16 vCPUs (AMD EPYC).", "Together these used 5.9 vCPU-hours."]}}